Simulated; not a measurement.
{"formula": "BaV6O11", "space_group": "P6_3mc", "property": "the elastic constants, and the bulk, shear and Young's moduli", "method": {"name": "small strains, starting from the crystal as relaxed in vdW-DF-cx", "program": "VASP 6.6.1", "run_in": "vdW-DF-cx", "as_run": ["VASP strained the relaxed crystal, in vdW-DF-cx."], "in_general": "The cell is strained slightly along each independent direction, its atoms are relaxed, and the elastic constants are read from the stresses, in the ground state's own method and magnetic order. The moduli are Hill's means for a dense polycrystal at 0 K. They say how a perfect crystal gives at first, and nothing of when it yields or breaks. Our DFT code, VASP or ABINIT gives the forces and stresses, and our own scripts fit the constants to them. Outside our DFT code they also relax the atoms, and they correct VASP's stress for its cutoff.", "caveats": ["The ground state's runs didn't search the filling of the open d or f shell, so a state of lower energy, perhaps with a gap, may have been missed."]}, "notes": ["VASP strained the relaxed crystal, in vdW-DF-cx."], "values": {"bulk_modulus_in_GPa": null, "shear_modulus_in_GPa": null, "Young's_modulus_in_GPa": null}, "structure": {"cell": {"a": 5.693, "c": 13.234}, "sites": [["Ba", "2b", "1/3", "2/3", 0], ["V", "2a", 0, 0, 0.0968], ["V", "2a", 0, 0, 0.3933], ["V", "2b", "1/3", "2/3", 0.4671], ["V", "6c", 0.4803, 0.5197, 0.7388], ["O", "2b", "1/3", "2/3", 0.3258], ["O", "2b", "1/3", "2/3", 0.6385], ["O", "6c", 0.1536, 0.8464, 0.4925], ["O", "6c", 0.1694, 0.8306, 0.1637], ["O", "6c", 0.1701, 0.8299, 0.8244]], "relaxed_in": "vdW-DF-cx", "starting_structure": "a calculated one from the Materials Project"}, "notes_on_the_results": {"notes": ["Stiffness: no result. A strained cell's calculation didn't finish."]}, "run_times": {"this_calculation": ["The learned potential PET-OMat, finite-difference Hessian to precondition DFT's relaxation, 2 runs (36 atoms): 21 s each on 4 vCPUs (AMD EPYC).", "VASP, vdW-DF-cx relaxation in a fixed cell for the elastic constants (36 atoms, 500 k-points, spin-polarised, 8 steps): 9.6 h on 32 vCPUs (Intel Xeon).", "VASP, vdW-DF-cx relaxation in a fixed cell for the elastic constants, unfinished (36 atoms, 500 k-points, spin-polarised): 10 h on 32 vCPUs (AMD EPYC).", "Together these used 629 vCPU-hours."]}}